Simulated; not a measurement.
{"formula": "CaYAgTeSe2", "space_group": "Cmcm", "property": "effective masses", "method": {"name": "r²SCAN+rVV10 without spin–orbit coupling or phonons, as the bare bands' conductivity masses, averaged over each edge's carriers at 300 K", "program": "The DFT code and BoltzTraP2 26.3.1", "known_error": "In our tests against HSE06 with spin–orbit coupling, r²SCAN's mean masses were 8% off for the electrons of 12 semiconductors and 13% off for the holes of nine, which were mostly too light."}, "notes": ["A carrier's mass is the harmonic mean over directions.", "The distance to the next band is the least at one k-point, among the states within 0.1 eV of the edge.", "Spin–orbit coupling on its heavy atoms can change the masses markedly.", "Coordinates of k are in the reciprocal axes of the conventional cell.", "The remaining notes are on the crystal's structure and ground state.", "r²SCAN+rVV10 puts Cu's and Ag's filled d levels too high, so such a compound's gap is typically 0.6 to 1.1 eV too narrow, and can close."], "values": {"electron_mass_mₑ": 0.78, "electron_masses_by_direction_mₑ": {"along a": 0.36, "along c": 1.4, "along b": 2.6}, "electron_density_of_states_mass_mₑ": 1.3, "effective_density_of_conduction_states_at_300_K_per_cm3": 3.8e+19, "conduction_bottom_at": "zone-boundary point k = (0, 1, 0)", "distance_to_the_next_conduction_band_eV": 0.08, "hole_mass_mₑ": 0.55, "hole_masses_by_direction_mₑ": {"along a": 0.22, "along c": 1.2, "along b": 8.7}, "hole_density_of_states_mass_mₑ": 1.2, "effective_density_of_valence_states_at_300_K_per_cm3": 3.1e+19, "valence_top_at": "zone-boundary point k = (0, 1, 0)", "distance_to_the_next_valence_band_eV": 0.1}, "structure": {"cell": {"a": 4.095, "b": 13.902, "c": 11.134}, "sites": [["Ag", "4c", 0, 0.4795, 0.25], ["Ca", "4c", 0, 0.7851, 0.25], ["Y", "4a", 0, 0, 0], ["Te", "4c", 0, 0.1114, 0.25], ["Se", "8f", 0, 0.3634, 0.0665]], "relaxed_in": "r²SCAN+rVV10", "starting_structure": "a calculated one from the Open Quantum Materials Database"}, "ground_state": {"method": "r²SCAN+rVV10", "program": "dft", "energy_above_hull_meV_per_atom": 98, "magnetic_order": "none"}, "run_times": {"this_property": ["r²SCAN+rVV10 single point with band energies, 6 runs (12 atoms, 40 k-points): from 7 s (bands at 42 k-points) to 22 s (bands at 320 k-points) on 16 vCPUs (AMD EPYC), summing to 98 s.", "r²SCAN+rVV10 single point with band energies (12 atoms, 40 k-points, bands at 1 k-point): 12 s on 4 vCPUs (AMD EPYC).", "BoltzTraP2, band interpolation and Boltzmann transport (12 atoms, 5 bands, 642 irreducible k-points): 15 s on 4 vCPUs (AMD EPYC).", "Together these used 28 vCPU-minutes."]}}